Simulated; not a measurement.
{"series": "A free film of α (corundum, R-3c) Al2O3 with (11-20) faces, 6 layers of cations thick, at its crystal's own lattice, with both faces ended alike", "what_changes": "the ending", "about": "These values are gathered from the members' own records, and the series may have further members that aren't given here. A pair of members is compared in the methods that have both. The methods disagree on it if two put it in opposite orders, each by more than any stated margin, and it's otherwise too close to tell if one is within that margin. Signs are counted likewise. A percentage is null where the mean size is within the margin. Agreement between methods doesn't show that they're right.", "quantities": [{"quantity": "the film's gap, in eV", "methods_and_checks": [{"for": ["bare"], "about": "Single points, in VASP unless another code is named, on r²SCAN+rVV10 structures that the learned potential PET-MAD searched, at 0 K with static nuclei. One-shot HSE06 is HSE06's energy and levels on r²SCAN+rVV10's orbitals, without self-consistency. The crystals' ionisation energies in HSE06, one-shot or self-consistent, against 9 from photoemission on oxides and GaN: 7% off on average (our mark is 10%), and 3 are too large in size; the changes between them are 71% off (mark 50%), and 24 of 27 go the right way. This missed our marks. A search with twice the effort, from another seed, found a lower form, by over 0.02 J/m², in 0 of 40 bare films that keep their phase. The largest gain was 0.00 J/m², or 0% of their mean surface energy. The records give the forms so found, but a film with no such start may have missed as much. One-shot gaps are wider than self-consistent ones by 10% in TiO2, 32% in CeO2, and within 5% of them in our other compounds that had both."}, {"for": ["1 × (H2O taken up) on each face", "2 × (H2O taken up) on each face", "4 × (H2O taken up) on each face", "5 × (H2O taken up) on each face", "2 × (HF taken up) on each face", "4 × (HF taken up) on each face", "2 × (HCl taken up) on each face", "1 × (NH3 taken up) on each face", "2 × (NH3 taken up) on each face", "2 × (O replaced by NH) on each face"], "about": "Single points, in VASP unless another code is named, on r²SCAN+rVV10 structures that the learned potential PET-MAD searched, at 0 K with static nuclei. One-shot HSE06 is HSE06's energy and levels on r²SCAN+rVV10's orbitals, without self-consistency. The crystals' ionisation energies in HSE06, one-shot or self-consistent, against 9 from photoemission on oxides and GaN: 7% off on average (our mark is 10%), and 3 are too large in size; the changes between them are 71% off (mark 50%), and 24 of 27 go the right way. This missed our marks. A search with twice the effort, from another seed, found a lower form, by over 0.02 J/m², in 3 of 34 films with an ending or moved ions that keep their phase. The largest gain was 0.09 J/m², or 8% of their mean surface energy. The records give the forms so found, but a film with no such start may have missed as much. With hydrogen on the faces, the levels depend on which of several nearly tied arrangements is lowest. In 33 of our first 94 watered films with several forms, those within 0.1 eV of each other differed by over 0.5 eV in the vacuum's step, and by up to 1.9 eV, or 30% of an ionisation energy. One-shot gaps are wider than self-consistent ones by 10% in TiO2, 32% in CeO2, and within 5% of them in our other compounds that had both."}, {"for": ["1 × (O replaced by 2 F) on each face", "2 × (O replaced by 2 F) on each face", "1 × (O replaced by 2 Cl) on each face", "1 × (3 O replaced by 2 N) on each face", "1 × (O added as a peroxide) on each face"], "about": "Single points, in VASP unless another code is named, on r²SCAN+rVV10 structures that the learned potential PET-MAD searched, at 0 K with static nuclei. One-shot HSE06 is HSE06's energy and levels on r²SCAN+rVV10's orbitals, without self-consistency. The crystals' ionisation energies in HSE06, one-shot or self-consistent, against 9 from photoemission on oxides and GaN: 7% off on average (our mark is 10%), and 3 are too large in size; the changes between them are 71% off (mark 50%), and 24 of 27 go the right way. This missed our marks. A search with twice the effort, from another seed, found a lower form, by over 0.02 J/m², in 3 of 34 films with an ending or moved ions that keep their phase. The largest gain was 0.09 J/m², or 8% of their mean surface energy. The records give the forms so found, but a film with no such start may have missed as much. One-shot gaps are wider than self-consistent ones by 10% in TiO2, 32% in CeO2, and within 5% of them in our other compounds that had both."}], "members": [{"member": "bare", "r²SCAN+rVV10": 4.04, "one-shot HSE06": 5.07}, {"member": "1 × (H2O taken up) on each face", "r²SCAN+rVV10": 4.82, "one-shot HSE06": 5.9}, {"member": "2 × (H2O taken up) on each face", "r²SCAN+rVV10": 5.37, "one-shot HSE06": 6.33}, {"member": "4 × (H2O taken up) on each face", "note": "Some of its molecules are on no cation, and its levels depend on how those are turned, so they aren't compared."}, {"member": "5 × (H2O taken up) on each face", "note": "Some of its molecules are on no cation, and its levels depend on how those are turned, so they aren't compared."}, {"member": "2 × (HF taken up) on each face", "r²SCAN+rVV10": 5.91, "one-shot HSE06": 7.0}, {"member": "4 × (HF taken up) on each face", "note": "Some of its molecules are on no cation, and its levels depend on how those are turned, so they aren't compared."}, {"member": "2 × (HCl taken up) on each face", "r²SCAN+rVV10": 5.47, "one-shot HSE06": 6.4}, {"member": "1 × (NH3 taken up) on each face", "r²SCAN+rVV10": 4.48, "one-shot HSE06": 5.47}, {"member": "2 × (NH3 taken up) on each face", "note": "The first empty level of the film lies so near the vacuum's that it may be a state of the vacuum.", "r²SCAN+rVV10": 4.38, "one-shot HSE06": 5.19}, {"member": "1 × (O replaced by 2 F) on each face", "r²SCAN+rVV10": 5.24, "one-shot HSE06": 6.36}, {"member": "2 × (O replaced by 2 F) on each face", "r²SCAN+rVV10": 6.1, "one-shot HSE06": 7.24}, {"member": "1 × (O replaced by 2 Cl) on each face", "r²SCAN+rVV10": 5.47, "one-shot HSE06": 6.44}, {"member": "2 × (O replaced by NH) on each face", "r²SCAN+rVV10": 4.02, "one-shot HSE06": 4.88}, {"member": "1 × (3 O replaced by 2 N) on each face", "r²SCAN+rVV10": 3.97, "one-shot HSE06": 4.79}, {"member": "1 × (O added as a peroxide) on each face", "r²SCAN+rVV10": 4.32, "one-shot HSE06": 5.85}], "agreement": {"margin": 0.05, "one-shot HSE06 against r²SCAN+rVV10": {"on_each_member's_sign": {"agree": 13, "disagree": 0}, "on_each_pair's_order": {"agree": 70, "disagree": 2, "too_close_to_tell": 6}, "mean_difference": 1.03, "mean_absolute_difference_as_percent_of_the_mean_size": 21.0, "mean_absolute_difference_in_changes_between_members_as_percent_of_their_mean_size": 22.7}}}, {"quantity": "the crystal's ionisation energy through the film's faces, as their mean, in eV", "methods_and_checks": [{"for": ["bare"], "about": "Single points, in VASP unless another code is named, on r²SCAN+rVV10 structures that the learned potential PET-MAD searched, at 0 K with static nuclei. One-shot HSE06 is HSE06's energy and levels on r²SCAN+rVV10's orbitals, without self-consistency. The crystals' ionisation energies in HSE06, one-shot or self-consistent, against 9 from photoemission on oxides and GaN: 7% off on average (our mark is 10%), and 3 are too large in size; the changes between them are 71% off (mark 50%), and 24 of 27 go the right way. This missed our marks. A search with twice the effort, from another seed, found a lower form, by over 0.02 J/m², in 0 of 40 bare films that keep their phase. The largest gain was 0.00 J/m², or 0% of their mean surface energy. The records give the forms so found, but a film with no such start may have missed as much. One-shot gaps are wider than self-consistent ones by 10% in TiO2, 32% in CeO2, and within 5% of them in our other compounds that had both."}, {"for": ["1 × (H2O taken up) on each face", "2 × (H2O taken up) on each face", "4 × (H2O taken up) on each face", "5 × (H2O taken up) on each face", "2 × (HF taken up) on each face", "4 × (HF taken up) on each face", "2 × (HCl taken up) on each face", "1 × (NH3 taken up) on each face", "2 × (NH3 taken up) on each face", "2 × (O replaced by NH) on each face"], "about": "Single points, in VASP unless another code is named, on r²SCAN+rVV10 structures that the learned potential PET-MAD searched, at 0 K with static nuclei. One-shot HSE06 is HSE06's energy and levels on r²SCAN+rVV10's orbitals, without self-consistency. The crystals' ionisation energies in HSE06, one-shot or self-consistent, against 9 from photoemission on oxides and GaN: 7% off on average (our mark is 10%), and 3 are too large in size; the changes between them are 71% off (mark 50%), and 24 of 27 go the right way. This missed our marks. A search with twice the effort, from another seed, found a lower form, by over 0.02 J/m², in 3 of 34 films with an ending or moved ions that keep their phase. The largest gain was 0.09 J/m², or 8% of their mean surface energy. The records give the forms so found, but a film with no such start may have missed as much. With hydrogen on the faces, the levels depend on which of several nearly tied arrangements is lowest. In 33 of our first 94 watered films with several forms, those within 0.1 eV of each other differed by over 0.5 eV in the vacuum's step, and by up to 1.9 eV, or 30% of an ionisation energy. One-shot gaps are wider than self-consistent ones by 10% in TiO2, 32% in CeO2, and within 5% of them in our other compounds that had both."}, {"for": ["1 × (O replaced by 2 F) on each face", "2 × (O replaced by 2 F) on each face", "1 × (O replaced by 2 Cl) on each face", "1 × (3 O replaced by 2 N) on each face", "1 × (O added as a peroxide) on each face"], "about": "Single points, in VASP unless another code is named, on r²SCAN+rVV10 structures that the learned potential PET-MAD searched, at 0 K with static nuclei. One-shot HSE06 is HSE06's energy and levels on r²SCAN+rVV10's orbitals, without self-consistency. The crystals' ionisation energies in HSE06, one-shot or self-consistent, against 9 from photoemission on oxides and GaN: 7% off on average (our mark is 10%), and 3 are too large in size; the changes between them are 71% off (mark 50%), and 24 of 27 go the right way. This missed our marks. A search with twice the effort, from another seed, found a lower form, by over 0.02 J/m², in 3 of 34 films with an ending or moved ions that keep their phase. The largest gain was 0.09 J/m², or 8% of their mean surface energy. The records give the forms so found, but a film with no such start may have missed as much. One-shot gaps are wider than self-consistent ones by 10% in TiO2, 32% in CeO2, and within 5% of them in our other compounds that had both."}], "members": [{"member": "bare", "r²SCAN+rVV10": 8.83, "one-shot HSE06": 9.64}, {"member": "1 × (H2O taken up) on each face", "r²SCAN+rVV10": 7.01, "one-shot HSE06": 7.82}, {"member": "2 × (H2O taken up) on each face", "r²SCAN+rVV10": 6.5, "one-shot HSE06": 7.31}, {"member": "4 × (H2O taken up) on each face", "note": "Some of its molecules are on no cation, and its levels depend on how those are turned, so they aren't compared."}, {"member": "5 × (H2O taken up) on each face", "note": "Some of its molecules are on no cation, and its levels depend on how those are turned, so they aren't compared."}, {"member": "2 × (HF taken up) on each face", "r²SCAN+rVV10": 8.07, "one-shot HSE06": 8.88}, {"member": "4 × (HF taken up) on each face", "note": "Some of its molecules are on no cation, and its levels depend on how those are turned, so they aren't compared."}, {"member": "2 × (HCl taken up) on each face", "r²SCAN+rVV10": 8.88, "one-shot HSE06": 9.69}, {"member": "1 × (NH3 taken up) on each face", "r²SCAN+rVV10": 6.7, "one-shot HSE06": 7.51}, {"member": "2 × (NH3 taken up) on each face", "note": "The first empty level of the film lies so near the vacuum's that it may be a state of the vacuum.", "r²SCAN+rVV10": 5.52, "one-shot HSE06": 6.33}, {"member": "1 × (O replaced by 2 F) on each face", "r²SCAN+rVV10": 8.6, "one-shot HSE06": 9.41}, {"member": "2 × (O replaced by 2 F) on each face", "r²SCAN+rVV10": 9.64, "one-shot HSE06": 10.45}, {"member": "1 × (O replaced by 2 Cl) on each face", "r²SCAN+rVV10": 8.34, "one-shot HSE06": 9.15}, {"member": "2 × (O replaced by NH) on each face", "r²SCAN+rVV10": 6.64, "one-shot HSE06": 7.45}, {"member": "1 × (3 O replaced by 2 N) on each face", "r²SCAN+rVV10": 7.64, "one-shot HSE06": 8.45}, {"member": "1 × (O added as a peroxide) on each face", "r²SCAN+rVV10": 8.97, "one-shot HSE06": 9.78}], "agreement": {"margin": 0.05, "one-shot HSE06 against r²SCAN+rVV10": {"on_each_member's_sign": {"agree": 13, "disagree": 0}, "on_each_pair's_order": {"agree": 77, "disagree": 0, "too_close_to_tell": 1}, "mean_difference": 0.81, "mean_absolute_difference_as_percent_of_the_mean_size": 10.4, "mean_absolute_difference_in_changes_between_members_as_percent_of_their_mean_size": 0.0}}}, {"quantity": "the mean surface stress, in N/m", "methods_and_checks": [{"for": ["bare"], "about": "Single points, in VASP unless another code is named, on r²SCAN+rVV10 structures that the learned potential PET-MAD searched, at 0 K with static nuclei. One-shot HSE06 is HSE06's energy and levels on r²SCAN+rVV10's orbitals, without self-consistency. It hasn't been checked against measurements. A search with twice the effort, from another seed, found a lower form, by over 0.02 J/m², in 0 of 40 bare films that keep their phase. The largest gain was 0.00 J/m², or 0% of their mean surface energy. The records give the forms so found, but a film with no such start may have missed as much."}, {"for": ["1 × (H2O taken up) on each face", "2 × (H2O taken up) on each face", "4 × (H2O taken up) on each face", "5 × (H2O taken up) on each face", "2 × (HF taken up) on each face", "4 × (HF taken up) on each face", "2 × (HCl taken up) on each face", "1 × (NH3 taken up) on each face", "2 × (NH3 taken up) on each face", "1 × (O replaced by 2 F) on each face", "2 × (O replaced by 2 F) on each face", "1 × (O replaced by 2 Cl) on each face", "2 × (O replaced by NH) on each face", "1 × (3 O replaced by 2 N) on each face", "1 × (O added as a peroxide) on each face"], "about": "Single points, in VASP unless another code is named, on r²SCAN+rVV10 structures that the learned potential PET-MAD searched, at 0 K with static nuclei. One-shot HSE06 is HSE06's energy and levels on r²SCAN+rVV10's orbitals, without self-consistency. It hasn't been checked against measurements. A search with twice the effort, from another seed, found a lower form, by over 0.02 J/m², in 3 of 34 films with an ending or moved ions that keep their phase. The largest gain was 0.09 J/m², or 8% of their mean surface energy. The records give the forms so found, but a film with no such start may have missed as much."}], "members": [{"member": "bare", "r²SCAN+rVV10": 1.94}, {"member": "1 × (H2O taken up) on each face", "r²SCAN+rVV10": 0.04}, {"member": "2 × (H2O taken up) on each face", "r²SCAN+rVV10": -0.96}, {"member": "4 × (H2O taken up) on each face", "note": "Some of its molecules are on no cation, and its levels depend on how those are turned, so they aren't compared.", "r²SCAN+rVV10": -1.89}, {"member": "5 × (H2O taken up) on each face", "note": "Some of its molecules are on no cation, and its levels depend on how those are turned, so they aren't compared.", "r²SCAN+rVV10": -3.12}, {"member": "2 × (HF taken up) on each face", "r²SCAN+rVV10": -0.54}, {"member": "4 × (HF taken up) on each face", "note": "Some of its molecules are on no cation, and its levels depend on how those are turned, so they aren't compared.", "r²SCAN+rVV10": -1.19}, {"member": "2 × (HCl taken up) on each face", "r²SCAN+rVV10": -2.1}, {"member": "1 × (NH3 taken up) on each face", "r²SCAN+rVV10": 1.7}, {"member": "2 × (NH3 taken up) on each face", "note": "The first empty level of the film lies so near the vacuum's that it may be a state of the vacuum.", "r²SCAN+rVV10": 0.12}, {"member": "1 × (O replaced by 2 F) on each face", "r²SCAN+rVV10": 0.92}, {"member": "2 × (O replaced by 2 F) on each face", "r²SCAN+rVV10": -0.06}, {"member": "1 × (O replaced by 2 Cl) on each face", "r²SCAN+rVV10": -0.36}, {"member": "2 × (O replaced by NH) on each face", "r²SCAN+rVV10": 0.27}, {"member": "1 × (3 O replaced by 2 N) on each face", "r²SCAN+rVV10": 3.18}, {"member": "1 × (O added as a peroxide) on each face", "r²SCAN+rVV10": 2.78}]}, {"quantity": "the mean surface energy of its two faces, against free H2O at 0 K, in J/m²", "methods_and_checks": ["Single points, in VASP unless another code is named, on r²SCAN+rVV10 structures that the learned potential PET-MAD searched, at 0 K with static nuclei. One-shot HSE06 is HSE06's energy and levels on r²SCAN+rVV10's orbitals, without self-consistency. r²SCAN+rVV10's adsorption energies of water, with no vibrations, against 10 heats measured on oxides' powders: 39% off on average (our mark is 25%), and 10 are too large in size; the changes between them are 59% off (mark 50%), and 26 of 33 go the right way. This missed our marks. r²SCAN+rVV10's adsorption energies of water and ammonia, with no vibrations, against 6 from thermal desorption off single faces of TiO2 and MgO: 24% off on average (our mark is 25%), and 5 are too large in size; the changes between them are 40% off (mark 50%), and 6 of 6 go the right way. This met our marks. r²SCAN+rVV10's surface energies with water, against 7 measured on powders: 62% off on average (our mark is 25%), and 0 are too large in size; the changes between them are 92% off (mark 50%), and 13 of 17 go the right way. This missed our marks. A search with twice the effort, from another seed, found a lower form, by over 0.02 J/m², in 3 of 34 films with an ending or moved ions that keep their phase. The largest gain was 0.09 J/m², or 8% of their mean surface energy. The records give the forms so found, but a film with no such start may have missed as much."], "members": [{"member": "1 × (H2O taken up) on each face", "r²SCAN+rVV10": 1.402, "r²SCAN": 1.226, "PBEsol": 1.156, "LDA": 1.201, "one-shot HSE06": 1.158}, {"member": "2 × (H2O taken up) on each face", "r²SCAN+rVV10": 0.562, "r²SCAN": 0.456, "PBEsol": 0.404, "LDA": 0.251, "one-shot HSE06": 0.482}, {"member": "4 × (H2O taken up) on each face", "note": "Some of its molecules are on no cation, and its levels depend on how those are turned, so they aren't compared.", "r²SCAN+rVV10": -0.491, "r²SCAN": -0.461, "PBEsol": -0.564, "LDA": -1.09, "one-shot HSE06": -0.25}, {"member": "5 × (H2O taken up) on each face", "note": "Some of its molecules are on no cation, and its levels depend on how those are turned, so they aren't compared.", "r²SCAN+rVV10": -0.836, "r²SCAN": -0.747, "PBEsol": -0.849, "LDA": -1.545, "one-shot HSE06": -0.459}], "agreement": {"margin": 0.02, "all methods": {"on_each_member's_sign": {"agree": 4, "disagree": 0}, "on_each_pair's_order": {"agree": 6, "disagree": 0}}, "r²SCAN against r²SCAN+rVV10": {"on_each_member's_sign": {"agree": 4, "disagree": 0}, "on_each_pair's_order": {"agree": 6, "disagree": 0}, "mean_difference": -0.0408, "mean_absolute_difference_as_percent_of_the_mean_size": 12.2, "mean_absolute_difference_in_changes_between_members_as_percent_of_their_mean_size": 12.0}, "PBEsol against r²SCAN+rVV10": {"on_each_member's_sign": {"agree": 4, "disagree": 0}, "on_each_pair's_order": {"agree": 6, "disagree": 0}, "mean_difference": -0.122, "mean_absolute_difference_as_percent_of_the_mean_size": 14.9, "mean_absolute_difference_in_changes_between_members_as_percent_of_their_mean_size": 10.1}, "LDA against r²SCAN+rVV10": {"on_each_member's_sign": {"agree": 4, "disagree": 0}, "on_each_pair's_order": {"agree": 6, "disagree": 0}, "mean_difference": -0.455, "mean_absolute_difference_as_percent_of_the_mean_size": 55.3, "mean_absolute_difference_in_changes_between_members_as_percent_of_their_mean_size": 23.3}, "one-shot HSE06 against r²SCAN+rVV10": {"on_each_member's_sign": {"agree": 4, "disagree": 0}, "on_each_pair's_order": {"agree": 6, "disagree": 0}, "mean_difference": 0.0735, "mean_absolute_difference_as_percent_of_the_mean_size": 28.6, "mean_absolute_difference_in_changes_between_members_as_percent_of_their_mean_size": 28.1}}}, {"quantity": "the film's energy over the compound's usual crystal, against free H2O at 0 K, in meV per cation", "methods_and_checks": ["Single points, in VASP unless another code is named, on r²SCAN+rVV10 structures that the learned potential PET-MAD searched, at 0 K with static nuclei. One-shot HSE06 is HSE06's energy and levels on r²SCAN+rVV10's orbitals, without self-consistency. r²SCAN+rVV10's adsorption energies of water, with no vibrations, against 10 heats measured on oxides' powders: 39% off on average (our mark is 25%), and 10 are too large in size; the changes between them are 59% off (mark 50%), and 26 of 33 go the right way. This missed our marks. r²SCAN+rVV10's adsorption energies of water and ammonia, with no vibrations, against 6 from thermal desorption off single faces of TiO2 and MgO: 24% off on average (our mark is 25%), and 5 are too large in size; the changes between them are 40% off (mark 50%), and 6 of 6 go the right way. This met our marks. r²SCAN+rVV10's surface energies with water, against 7 measured on powders: 62% off on average (our mark is 25%), and 0 are too large in size; the changes between them are 92% off (mark 50%), and 13 of 17 go the right way. This missed our marks. A search with twice the effort, from another seed, found a lower form, by over 0.02 J/m², in 3 of 34 films with an ending or moved ions that keep their phase. The largest gain was 0.09 J/m², or 8% of their mean surface energy. The records give the forms so found, but a film with no such start may have missed as much."], "members": [{"member": "1 × (H2O taken up) on each face", "r²SCAN+rVV10": 259.2, "r²SCAN": 226.6, "PBEsol": 213.8, "LDA": 222.1, "one-shot HSE06": 214.1}, {"member": "2 × (H2O taken up) on each face", "r²SCAN+rVV10": 104.0, "r²SCAN": 84.2, "PBEsol": 74.7, "LDA": 46.4, "one-shot HSE06": 89.1}, {"member": "4 × (H2O taken up) on each face", "note": "Some of its molecules are on no cation, and its levels depend on how those are turned, so they aren't compared.", "r²SCAN+rVV10": -90.7, "r²SCAN": -85.3, "PBEsol": -104.3, "LDA": -201.5, "one-shot HSE06": -46.3}, {"member": "5 × (H2O taken up) on each face", "note": "Some of its molecules are on no cation, and its levels depend on how those are turned, so they aren't compared.", "r²SCAN+rVV10": -154.7, "r²SCAN": -138.1, "PBEsol": -157.0, "LDA": -285.6, "one-shot HSE06": -84.9}], "agreement": {"margin": 3.0, "all methods": {"on_each_member's_sign": {"agree": 4, "disagree": 0}, "on_each_pair's_order": {"agree": 6, "disagree": 0}}, "r²SCAN against r²SCAN+rVV10": {"on_each_member's_sign": {"agree": 4, "disagree": 0}, "on_each_pair's_order": {"agree": 6, "disagree": 0}, "mean_difference": -7.6, "mean_absolute_difference_as_percent_of_the_mean_size": 12.2, "mean_absolute_difference_in_changes_between_members_as_percent_of_their_mean_size": 12.0}, "PBEsol against r²SCAN+rVV10": {"on_each_member's_sign": {"agree": 4, "disagree": 0}, "on_each_pair's_order": {"agree": 6, "disagree": 0}, "mean_difference": -22.6, "mean_absolute_difference_as_percent_of_the_mean_size": 14.9, "mean_absolute_difference_in_changes_between_members_as_percent_of_their_mean_size": 10.1}, "LDA against r²SCAN+rVV10": {"on_each_member's_sign": {"agree": 4, "disagree": 0}, "on_each_pair's_order": {"agree": 6, "disagree": 0}, "mean_difference": -84.1, "mean_absolute_difference_as_percent_of_the_mean_size": 55.3, "mean_absolute_difference_in_changes_between_members_as_percent_of_their_mean_size": 23.3}, "one-shot HSE06 against r²SCAN+rVV10": {"on_each_member's_sign": {"agree": 4, "disagree": 0}, "on_each_pair's_order": {"agree": 6, "disagree": 0}, "mean_difference": 13.5, "mean_absolute_difference_as_percent_of_the_mean_size": 28.6, "mean_absolute_difference_in_changes_between_members_as_percent_of_their_mean_size": 28.1}}}, {"quantity": "the energy of the change from the bare film, against free H2O at 0 K, in eV for each (H2O taken up)", "methods_and_checks": ["Single points, in VASP unless another code is named, on r²SCAN+rVV10 structures that the learned potential PET-MAD searched, at 0 K with static nuclei. One-shot HSE06 is HSE06's energy and levels on r²SCAN+rVV10's orbitals, without self-consistency. r²SCAN+rVV10's adsorption energies of water, with no vibrations, against 10 heats measured on oxides' powders: 39% off on average (our mark is 25%), and 10 are too large in size; the changes between them are 59% off (mark 50%), and 26 of 33 go the right way. This missed our marks. r²SCAN+rVV10's adsorption energies of water and ammonia, with no vibrations, against 6 from thermal desorption off single faces of TiO2 and MgO: 24% off on average (our mark is 25%), and 5 are too large in size; the changes between them are 40% off (mark 50%), and 6 of 6 go the right way. This met our marks. r²SCAN+rVV10's surface energies with water, against 7 measured on powders: 62% off on average (our mark is 25%), and 0 are too large in size; the changes between them are 92% off (mark 50%), and 13 of 17 go the right way. This missed our marks. A search with twice the effort, from another seed, found a lower form, by over 0.02 J/m², in 3 of 34 films with an ending or moved ions that keep their phase. The largest gain was 0.09 J/m², or 8% of their mean surface energy. The records give the forms so found, but a film with no such start may have missed as much."], "members": [{"member": "1 × (H2O taken up) on each face", "r²SCAN+rVV10": -2.509, "r²SCAN": -2.362, "PBEsol": -2.218, "LDA": -2.669, "one-shot HSE06": -2.149}, {"member": "2 × (H2O taken up) on each face", "r²SCAN+rVV10": -2.186, "r²SCAN": -2.035, "PBEsol": -1.943, "LDA": -2.389, "one-shot HSE06": -1.825}, {"member": "4 × (H2O taken up) on each face", "note": "Some of its molecules are on no cation, and its levels depend on how those are turned, so they aren't compared.", "r²SCAN+rVV10": -1.677, "r²SCAN": -1.526, "PBEsol": -1.509, "LDA": -1.938, "one-shot HSE06": -1.318}, {"member": "5 × (H2O taken up) on each face", "note": "Some of its molecules are on no cation, and its levels depend on how those are turned, so they aren't compared.", "r²SCAN+rVV10": -1.495, "r²SCAN": -1.348, "PBEsol": -1.333, "LDA": -1.752, "one-shot HSE06": -1.147}], "agreement": {"margin": 0.03, "all methods": {"on_each_member's_sign": {"agree": 4, "disagree": 0}, "on_each_pair's_order": {"agree": 6, "disagree": 0}}, "r²SCAN against r²SCAN+rVV10": {"on_each_member's_sign": {"agree": 4, "disagree": 0}, "on_each_pair's_order": {"agree": 6, "disagree": 0}, "mean_difference": 0.149, "mean_absolute_difference_as_percent_of_the_mean_size": 7.6, "mean_absolute_difference_in_changes_between_members_as_percent_of_their_mean_size": 0.5}, "PBEsol against r²SCAN+rVV10": {"on_each_member's_sign": {"agree": 4, "disagree": 0}, "on_each_pair's_order": {"agree": 6, "disagree": 0}, "mean_difference": 0.216, "mean_absolute_difference_as_percent_of_the_mean_size": 11.0, "mean_absolute_difference_in_changes_between_members_as_percent_of_their_mean_size": 13.0}, "LDA against r²SCAN+rVV10": {"on_each_member's_sign": {"agree": 4, "disagree": 0}, "on_each_pair's_order": {"agree": 6, "disagree": 0}, "mean_difference": -0.22, "mean_absolute_difference_as_percent_of_the_mean_size": 11.2, "mean_absolute_difference_in_changes_between_members_as_percent_of_their_mean_size": 10.1}, "one-shot HSE06 against r²SCAN+rVV10": {"on_each_member's_sign": {"agree": 4, "disagree": 0}, "on_each_pair's_order": {"agree": 6, "disagree": 0}, "mean_difference": 0.357, "mean_absolute_difference_as_percent_of_the_mean_size": 18.2, "mean_absolute_difference_in_changes_between_members_as_percent_of_their_mean_size": 1.1}}}, {"quantity": "the mean surface energy of its two faces, against free HF at 0 K, in J/m²", "methods_and_checks": ["Single points, in VASP unless another code is named, on r²SCAN+rVV10 structures that the learned potential PET-MAD searched, at 0 K with static nuclei. One-shot HSE06 is HSE06's energy and levels on r²SCAN+rVV10's orbitals, without self-consistency. It hasn't been checked against measurements. A search with twice the effort, from another seed, found a lower form, by over 0.02 J/m², in 3 of 34 films with an ending or moved ions that keep their phase. The largest gain was 0.09 J/m², or 8% of their mean surface energy. The records give the forms so found, but a film with no such start may have missed as much."], "members": [{"member": "2 × (HF taken up) on each face", "r²SCAN+rVV10": 0.067, "r²SCAN": -0.072, "PBEsol": -0.022, "LDA": -0.127, "one-shot HSE06": -0.03}, {"member": "4 × (HF taken up) on each face", "note": "Some of its molecules are on no cation, and its levels depend on how those are turned, so they aren't compared.", "r²SCAN+rVV10": -1.307, "r²SCAN": -1.354, "PBEsol": -1.188, "LDA": -1.571, "one-shot HSE06": -1.127}], "agreement": {"margin": 0.02, "all methods": {"on_each_member's_sign": {"agree": 1, "disagree": 1}, "on_each_pair's_order": {"agree": 1, "disagree": 0}}, "r²SCAN against r²SCAN+rVV10": {"on_each_member's_sign": {"agree": 1, "disagree": 1}, "on_each_pair's_order": {"agree": 1, "disagree": 0}, "mean_difference": -0.093, "mean_absolute_difference_as_percent_of_the_mean_size": 13.5, "mean_absolute_difference_in_changes_between_members_as_percent_of_their_mean_size": 6.7}, "PBEsol against r²SCAN+rVV10": {"on_each_member's_sign": {"agree": 1, "disagree": 1}, "on_each_pair's_order": {"agree": 1, "disagree": 0}, "mean_difference": 0.015, "mean_absolute_difference_as_percent_of_the_mean_size": 15.1, "mean_absolute_difference_in_changes_between_members_as_percent_of_their_mean_size": 15.1}, "LDA against r²SCAN+rVV10": {"on_each_member's_sign": {"agree": 1, "disagree": 1}, "on_each_pair's_order": {"agree": 1, "disagree": 0}, "mean_difference": -0.229, "mean_absolute_difference_as_percent_of_the_mean_size": 33.3, "mean_absolute_difference_in_changes_between_members_as_percent_of_their_mean_size": 5.1}, "one-shot HSE06 against r²SCAN+rVV10": {"on_each_member's_sign": {"agree": 1, "disagree": 1}, "on_each_pair's_order": {"agree": 1, "disagree": 0}, "mean_difference": 0.0415, "mean_absolute_difference_as_percent_of_the_mean_size": 20.2, "mean_absolute_difference_in_changes_between_members_as_percent_of_their_mean_size": 20.2}}}, {"quantity": "the film's energy over the compound's usual crystal, against free HF at 0 K, in meV per cation", "methods_and_checks": ["Single points, in VASP unless another code is named, on r²SCAN+rVV10 structures that the learned potential PET-MAD searched, at 0 K with static nuclei. One-shot HSE06 is HSE06's energy and levels on r²SCAN+rVV10's orbitals, without self-consistency. It hasn't been checked against measurements. A search with twice the effort, from another seed, found a lower form, by over 0.02 J/m², in 3 of 34 films with an ending or moved ions that keep their phase. The largest gain was 0.09 J/m², or 8% of their mean surface energy. The records give the forms so found, but a film with no such start may have missed as much."], "members": [{"member": "2 × (HF taken up) on each face", "r²SCAN+rVV10": 12.5, "r²SCAN": -13.2, "PBEsol": -4.0, "LDA": -23.4, "one-shot HSE06": -5.6}, {"member": "4 × (HF taken up) on each face", "note": "Some of its molecules are on no cation, and its levels depend on how those are turned, so they aren't compared.", "r²SCAN+rVV10": -241.6, "r²SCAN": -250.3, "PBEsol": -219.6, "LDA": -290.5, "one-shot HSE06": -208.4}], "agreement": {"margin": 3.0, "all methods": {"on_each_member's_sign": {"agree": 1, "disagree": 1}, "on_each_pair's_order": {"agree": 1, "disagree": 0}}, "r²SCAN against r²SCAN+rVV10": {"on_each_member's_sign": {"agree": 1, "disagree": 1}, "on_each_pair's_order": {"agree": 1, "disagree": 0}, "mean_difference": -17.2, "mean_absolute_difference_as_percent_of_the_mean_size": 13.5, "mean_absolute_difference_in_changes_between_members_as_percent_of_their_mean_size": 6.7}, "PBEsol against r²SCAN+rVV10": {"on_each_member's_sign": {"agree": 1, "disagree": 1}, "on_each_pair's_order": {"agree": 1, "disagree": 0}, "mean_difference": 2.75, "mean_absolute_difference_as_percent_of_the_mean_size": 15.2, "mean_absolute_difference_in_changes_between_members_as_percent_of_their_mean_size": 15.2}, "LDA against r²SCAN+rVV10": {"on_each_member's_sign": {"agree": 1, "disagree": 1}, "on_each_pair's_order": {"agree": 1, "disagree": 0}, "mean_difference": -42.4, "mean_absolute_difference_as_percent_of_the_mean_size": 33.4, "mean_absolute_difference_in_changes_between_members_as_percent_of_their_mean_size": 5.1}, "one-shot HSE06 against r²SCAN+rVV10": {"on_each_member's_sign": {"agree": 1, "disagree": 1}, "on_each_pair's_order": {"agree": 1, "disagree": 0}, "mean_difference": 7.55, "mean_absolute_difference_as_percent_of_the_mean_size": 20.2, "mean_absolute_difference_in_changes_between_members_as_percent_of_their_mean_size": 20.2}}}, {"quantity": "the energy of the change from the bare film, against free HF at 0 K, in eV for each (HF taken up)", "methods_and_checks": ["Single points, in VASP unless another code is named, on r²SCAN+rVV10 structures that the learned potential PET-MAD searched, at 0 K with static nuclei. One-shot HSE06 is HSE06's energy and levels on r²SCAN+rVV10's orbitals, without self-consistency. It hasn't been checked against measurements. A search with twice the effort, from another seed, found a lower form, by over 0.02 J/m², in 3 of 34 films with an ending or moved ions that keep their phase. The largest gain was 0.09 J/m², or 8% of their mean surface energy. The records give the forms so found, but a film with no such start may have missed as much."], "members": [{"member": "2 × (HF taken up) on each face", "r²SCAN+rVV10": -2.735, "r²SCAN": -2.62, "PBEsol": -2.416, "LDA": -2.807, "one-shot HSE06": -2.393}, {"member": "4 × (HF taken up) on each face", "note": "Some of its molecules are on no cation, and its levels depend on how those are turned, so they aren't compared.", "r²SCAN+rVV10": -2.13, "r²SCAN": -2.021, "PBEsol": -1.855, "LDA": -2.205, "one-shot HSE06": -1.805}], "agreement": {"margin": 0.03, "all methods": {"on_each_member's_sign": {"agree": 2, "disagree": 0}, "on_each_pair's_order": {"agree": 1, "disagree": 0}}, "r²SCAN against r²SCAN+rVV10": {"on_each_member's_sign": {"agree": 2, "disagree": 0}, "on_each_pair's_order": {"agree": 1, "disagree": 0}, "mean_difference": 0.112, "mean_absolute_difference_as_percent_of_the_mean_size": 4.6, "mean_absolute_difference_in_changes_between_members_as_percent_of_their_mean_size": 1.0}, "PBEsol against r²SCAN+rVV10": {"on_each_member's_sign": {"agree": 2, "disagree": 0}, "on_each_pair's_order": {"agree": 1, "disagree": 0}, "mean_difference": 0.297, "mean_absolute_difference_as_percent_of_the_mean_size": 12.2, "mean_absolute_difference_in_changes_between_members_as_percent_of_their_mean_size": 7.3}, "LDA against r²SCAN+rVV10": {"on_each_member's_sign": {"agree": 2, "disagree": 0}, "on_each_pair's_order": {"agree": 1, "disagree": 0}, "mean_difference": -0.0735, "mean_absolute_difference_as_percent_of_the_mean_size": 3.0, "mean_absolute_difference_in_changes_between_members_as_percent_of_their_mean_size": 0.5}, "one-shot HSE06 against r²SCAN+rVV10": {"on_each_member's_sign": {"agree": 2, "disagree": 0}, "on_each_pair's_order": {"agree": 1, "disagree": 0}, "mean_difference": 0.334, "mean_absolute_difference_as_percent_of_the_mean_size": 13.7, "mean_absolute_difference_in_changes_between_members_as_percent_of_their_mean_size": 2.8}}}, {"quantity": "the mean surface energy of its two faces, against free NH3 at 0 K, in J/m²", "methods_and_checks": ["Single points, in VASP unless another code is named, on r²SCAN+rVV10 structures that the learned potential PET-MAD searched, at 0 K with static nuclei. One-shot HSE06 is HSE06's energy and levels on r²SCAN+rVV10's orbitals, without self-consistency. r²SCAN+rVV10's adsorption energies of water, with no vibrations, against 10 heats measured on oxides' powders: 39% off on average (our mark is 25%), and 10 are too large in size; the changes between them are 59% off (mark 50%), and 26 of 33 go the right way. This missed our marks. r²SCAN+rVV10's adsorption energies of water and ammonia, with no vibrations, against 6 from thermal desorption off single faces of TiO2 and MgO: 24% off on average (our mark is 25%), and 5 are too large in size; the changes between them are 40% off (mark 50%), and 6 of 6 go the right way. This met our marks. r²SCAN+rVV10's surface energies with water, against 7 measured on powders: 62% off on average (our mark is 25%), and 0 are too large in size; the changes between them are 92% off (mark 50%), and 13 of 17 go the right way. This missed our marks. A search with twice the effort, from another seed, found a lower form, by over 0.02 J/m², in 3 of 34 films with an ending or moved ions that keep their phase. The largest gain was 0.09 J/m², or 8% of their mean surface energy. The records give the forms so found, but a film with no such start may have missed as much."], "members": [{"member": "1 × (NH3 taken up) on each face", "r²SCAN+rVV10": 1.578, "r²SCAN": 1.408, "PBEsol": 1.265, "LDA": 1.342, "one-shot HSE06": 1.324}, {"member": "2 × (NH3 taken up) on each face", "note": "The first empty level of the film lies so near the vacuum's that it may be a state of the vacuum.", "r²SCAN+rVV10": 0.948, "r²SCAN": 0.868, "PBEsol": 0.688, "LDA": 0.542, "one-shot HSE06": 0.878}], "agreement": {"margin": 0.02, "all methods": {"on_each_member's_sign": {"agree": 2, "disagree": 0}, "on_each_pair's_order": {"agree": 1, "disagree": 0}}, "r²SCAN against r²SCAN+rVV10": {"on_each_member's_sign": {"agree": 2, "disagree": 0}, "on_each_pair's_order": {"agree": 1, "disagree": 0}, "mean_difference": -0.125, "mean_absolute_difference_as_percent_of_the_mean_size": 9.9, "mean_absolute_difference_in_changes_between_members_as_percent_of_their_mean_size": 14.3}, "PBEsol against r²SCAN+rVV10": {"on_each_member's_sign": {"agree": 2, "disagree": 0}, "on_each_pair's_order": {"agree": 1, "disagree": 0}, "mean_difference": -0.287, "mean_absolute_difference_as_percent_of_the_mean_size": 22.7, "mean_absolute_difference_in_changes_between_members_as_percent_of_their_mean_size": 8.4}, "LDA against r²SCAN+rVV10": {"on_each_member's_sign": {"agree": 2, "disagree": 0}, "on_each_pair's_order": {"agree": 1, "disagree": 0}, "mean_difference": -0.321, "mean_absolute_difference_as_percent_of_the_mean_size": 25.4, "mean_absolute_difference_in_changes_between_members_as_percent_of_their_mean_size": 27.0}, "one-shot HSE06 against r²SCAN+rVV10": {"on_each_member's_sign": {"agree": 2, "disagree": 0}, "on_each_pair's_order": {"agree": 1, "disagree": 0}, "mean_difference": -0.162, "mean_absolute_difference_as_percent_of_the_mean_size": 12.8, "mean_absolute_difference_in_changes_between_members_as_percent_of_their_mean_size": 29.2}}}, {"quantity": "the film's energy over the compound's usual crystal, against free NH3 at 0 K, in meV per cation", "methods_and_checks": ["Single points, in VASP unless another code is named, on r²SCAN+rVV10 structures that the learned potential PET-MAD searched, at 0 K with static nuclei. One-shot HSE06 is HSE06's energy and levels on r²SCAN+rVV10's orbitals, without self-consistency. r²SCAN+rVV10's adsorption energies of water, with no vibrations, against 10 heats measured on oxides' powders: 39% off on average (our mark is 25%), and 10 are too large in size; the changes between them are 59% off (mark 50%), and 26 of 33 go the right way. This missed our marks. r²SCAN+rVV10's adsorption energies of water and ammonia, with no vibrations, against 6 from thermal desorption off single faces of TiO2 and MgO: 24% off on average (our mark is 25%), and 5 are too large in size; the changes between them are 40% off (mark 50%), and 6 of 6 go the right way. This met our marks. r²SCAN+rVV10's surface energies with water, against 7 measured on powders: 62% off on average (our mark is 25%), and 0 are too large in size; the changes between them are 92% off (mark 50%), and 13 of 17 go the right way. This missed our marks. A search with twice the effort, from another seed, found a lower form, by over 0.02 J/m², in 3 of 34 films with an ending or moved ions that keep their phase. The largest gain was 0.09 J/m², or 8% of their mean surface energy. The records give the forms so found, but a film with no such start may have missed as much."], "members": [{"member": "1 × (NH3 taken up) on each face", "r²SCAN+rVV10": 291.8, "r²SCAN": 260.4, "PBEsol": 233.8, "LDA": 248.1, "one-shot HSE06": 244.7}, {"member": "2 × (NH3 taken up) on each face", "note": "The first empty level of the film lies so near the vacuum's that it may be a state of the vacuum.", "r²SCAN+rVV10": 175.3, "r²SCAN": 160.5, "PBEsol": 127.3, "LDA": 100.3, "one-shot HSE06": 162.4}], "agreement": {"margin": 3.0, "all methods": {"on_each_member's_sign": {"agree": 2, "disagree": 0}, "on_each_pair's_order": {"agree": 1, "disagree": 0}}, "r²SCAN against r²SCAN+rVV10": {"on_each_member's_sign": {"agree": 2, "disagree": 0}, "on_each_pair's_order": {"agree": 1, "disagree": 0}, "mean_difference": -23.1, "mean_absolute_difference_as_percent_of_the_mean_size": 9.9, "mean_absolute_difference_in_changes_between_members_as_percent_of_their_mean_size": 14.2}, "PBEsol against r²SCAN+rVV10": {"on_each_member's_sign": {"agree": 2, "disagree": 0}, "on_each_pair's_order": {"agree": 1, "disagree": 0}, "mean_difference": -53.0, "mean_absolute_difference_as_percent_of_the_mean_size": 22.7, "mean_absolute_difference_in_changes_between_members_as_percent_of_their_mean_size": 8.6}, "LDA against r²SCAN+rVV10": {"on_each_member's_sign": {"agree": 2, "disagree": 0}, "on_each_pair's_order": {"agree": 1, "disagree": 0}, "mean_difference": -59.4, "mean_absolute_difference_as_percent_of_the_mean_size": 25.4, "mean_absolute_difference_in_changes_between_members_as_percent_of_their_mean_size": 26.9}, "one-shot HSE06 against r²SCAN+rVV10": {"on_each_member's_sign": {"agree": 2, "disagree": 0}, "on_each_pair's_order": {"agree": 1, "disagree": 0}, "mean_difference": -30.0, "mean_absolute_difference_as_percent_of_the_mean_size": 12.8, "mean_absolute_difference_in_changes_between_members_as_percent_of_their_mean_size": 29.4}}}, {"quantity": "the energy of the change from the bare film, against free NH3 at 0 K, in eV for each (NH3 taken up)", "methods_and_checks": ["Single points, in VASP unless another code is named, on r²SCAN+rVV10 structures that the learned potential PET-MAD searched, at 0 K with static nuclei. One-shot HSE06 is HSE06's energy and levels on r²SCAN+rVV10's orbitals, without self-consistency. r²SCAN+rVV10's adsorption energies of water, with no vibrations, against 10 heats measured on oxides' powders: 39% off on average (our mark is 25%), and 10 are too large in size; the changes between them are 59% off (mark 50%), and 26 of 33 go the right way. This missed our marks. r²SCAN+rVV10's adsorption energies of water and ammonia, with no vibrations, against 6 from thermal desorption off single faces of TiO2 and MgO: 24% off on average (our mark is 25%), and 5 are too large in size; the changes between them are 40% off (mark 50%), and 6 of 6 go the right way. This met our marks. r²SCAN+rVV10's surface energies with water, against 7 measured on powders: 62% off on average (our mark is 25%), and 0 are too large in size; the changes between them are 92% off (mark 50%), and 13 of 17 go the right way. This missed our marks. A search with twice the effort, from another seed, found a lower form, by over 0.02 J/m², in 3 of 34 films with an ending or moved ions that keep their phase. The largest gain was 0.09 J/m², or 8% of their mean surface energy. The records give the forms so found, but a film with no such start may have missed as much."], "members": [{"member": "1 × (NH3 taken up) on each face", "r²SCAN+rVV10": -2.119, "r²SCAN": -1.956, "PBEsol": -1.977, "LDA": -2.356, "one-shot HSE06": -1.781}, {"member": "2 × (NH3 taken up) on each face", "note": "The first empty level of the film lies so near the vacuum's that it may be a state of the vacuum.", "r²SCAN+rVV10": -1.759, "r²SCAN": -1.578, "PBEsol": -1.628, "LDA": -2.065, "one-shot HSE06": -1.385}], "agreement": {"margin": 0.03, "all methods": {"on_each_member's_sign": {"agree": 2, "disagree": 0}, "on_each_pair's_order": {"agree": 1, "disagree": 0}}, "r²SCAN against r²SCAN+rVV10": {"on_each_member's_sign": {"agree": 2, "disagree": 0}, "on_each_pair's_order": {"agree": 1, "disagree": 0}, "mean_difference": 0.172, "mean_absolute_difference_as_percent_of_the_mean_size": 8.9, "mean_absolute_difference_in_changes_between_members_as_percent_of_their_mean_size": 5.0}, "PBEsol against r²SCAN+rVV10": {"on_each_member's_sign": {"agree": 2, "disagree": 0}, "on_each_pair's_order": {"agree": 1, "disagree": 0}, "mean_difference": 0.137, "mean_absolute_difference_as_percent_of_the_mean_size": 7.0, "mean_absolute_difference_in_changes_between_members_as_percent_of_their_mean_size": 3.1}, "LDA against r²SCAN+rVV10": {"on_each_member's_sign": {"agree": 2, "disagree": 0}, "on_each_pair's_order": {"agree": 1, "disagree": 0}, "mean_difference": -0.271, "mean_absolute_difference_as_percent_of_the_mean_size": 14.0, "mean_absolute_difference_in_changes_between_members_as_percent_of_their_mean_size": 19.2}, "one-shot HSE06 against r²SCAN+rVV10": {"on_each_member's_sign": {"agree": 2, "disagree": 0}, "on_each_pair's_order": {"agree": 1, "disagree": 0}, "mean_difference": 0.356, "mean_absolute_difference_as_percent_of_the_mean_size": 18.4, "mean_absolute_difference_in_changes_between_members_as_percent_of_their_mean_size": 10.0}}}, {"quantity": "the mean surface energy of its two faces, against free HF and H2O at 0 K, in J/m²", "methods_and_checks": ["Single points, in VASP unless another code is named, on r²SCAN+rVV10 structures that the learned potential PET-MAD searched, at 0 K with static nuclei. One-shot HSE06 is HSE06's energy and levels on r²SCAN+rVV10's orbitals, without self-consistency. It hasn't been checked against measurements. A search with twice the effort, from another seed, found a lower form, by over 0.02 J/m², in 3 of 34 films with an ending or moved ions that keep their phase. The largest gain was 0.09 J/m², or 8% of their mean surface energy. The records give the forms so found, but a film with no such start may have missed as much."], "members": [{"member": "1 × (O replaced by 2 F) on each face", "r²SCAN+rVV10": 1.015, "r²SCAN": 0.808, "PBEsol": 0.812, "LDA": 0.897, "one-shot HSE06": 0.758}, {"member": "2 × (O replaced by 2 F) on each face", "r²SCAN+rVV10": 0.076, "r²SCAN": -0.098, "PBEsol": 0.034, "LDA": -0.003, "one-shot HSE06": -0.043}], "agreement": {"margin": 0.02, "all methods": {"on_each_member's_sign": {"agree": 1, "disagree": 1}, "on_each_pair's_order": {"agree": 1, "disagree": 0}}, "r²SCAN against r²SCAN+rVV10": {"on_each_member's_sign": {"agree": 1, "disagree": 1}, "on_each_pair's_order": {"agree": 1, "disagree": 0}, "mean_difference": -0.19, "mean_absolute_difference_as_percent_of_the_mean_size": 34.9, "mean_absolute_difference_in_changes_between_members_as_percent_of_their_mean_size": 3.5}, "PBEsol against r²SCAN+rVV10": {"on_each_member's_sign": {"agree": 2, "disagree": 0}, "on_each_pair's_order": {"agree": 1, "disagree": 0}, "mean_difference": -0.122, "mean_absolute_difference_as_percent_of_the_mean_size": 22.5, "mean_absolute_difference_in_changes_between_members_as_percent_of_their_mean_size": 17.1}, "LDA against r²SCAN+rVV10": {"on_each_member's_sign": {"agree": 1, "disagree": 0, "too_close_to_tell": 1}, "on_each_pair's_order": {"agree": 1, "disagree": 0}, "mean_difference": -0.0985, "mean_absolute_difference_as_percent_of_the_mean_size": 18.1, "mean_absolute_difference_in_changes_between_members_as_percent_of_their_mean_size": 4.2}, "one-shot HSE06 against r²SCAN+rVV10": {"on_each_member's_sign": {"agree": 1, "disagree": 1}, "on_each_pair's_order": {"agree": 1, "disagree": 0}, "mean_difference": -0.188, "mean_absolute_difference_as_percent_of_the_mean_size": 34.5, "mean_absolute_difference_in_changes_between_members_as_percent_of_their_mean_size": 14.7}}}, {"quantity": "the film's energy over the compound's usual crystal, against free HF and H2O at 0 K, in meV per cation", "methods_and_checks": ["Single points, in VASP unless another code is named, on r²SCAN+rVV10 structures that the learned potential PET-MAD searched, at 0 K with static nuclei. One-shot HSE06 is HSE06's energy and levels on r²SCAN+rVV10's orbitals, without self-consistency. It hasn't been checked against measurements. A search with twice the effort, from another seed, found a lower form, by over 0.02 J/m², in 3 of 34 films with an ending or moved ions that keep their phase. The largest gain was 0.09 J/m², or 8% of their mean surface energy. The records give the forms so found, but a film with no such start may have missed as much."], "members": [{"member": "1 × (O replaced by 2 F) on each face", "r²SCAN+rVV10": 187.7, "r²SCAN": 149.3, "PBEsol": 150.1, "LDA": 165.8, "one-shot HSE06": 140.1}, {"member": "2 × (O replaced by 2 F) on each face", "r²SCAN+rVV10": 14.1, "r²SCAN": -18.2, "PBEsol": 6.2, "LDA": -0.6, "one-shot HSE06": -7.9}], "agreement": {"margin": 3.0, "all methods": {"on_each_member's_sign": {"agree": 1, "disagree": 1}, "on_each_pair's_order": {"agree": 1, "disagree": 0}}, "r²SCAN against r²SCAN+rVV10": {"on_each_member's_sign": {"agree": 1, "disagree": 1}, "on_each_pair's_order": {"agree": 1, "disagree": 0}, "mean_difference": -35.3, "mean_absolute_difference_as_percent_of_the_mean_size": 35.0, "mean_absolute_difference_in_changes_between_members_as_percent_of_their_mean_size": 3.5}, "PBEsol against r²SCAN+rVV10": {"on_each_member's_sign": {"agree": 2, "disagree": 0}, "on_each_pair's_order": {"agree": 1, "disagree": 0}, "mean_difference": -22.7, "mean_absolute_difference_as_percent_of_the_mean_size": 22.5, "mean_absolute_difference_in_changes_between_members_as_percent_of_their_mean_size": 17.1}, "LDA against r²SCAN+rVV10": {"on_each_member's_sign": {"agree": 1, "disagree": 0, "too_close_to_tell": 1}, "on_each_pair's_order": {"agree": 1, "disagree": 0}, "mean_difference": -18.3, "mean_absolute_difference_as_percent_of_the_mean_size": 18.1, "mean_absolute_difference_in_changes_between_members_as_percent_of_their_mean_size": 4.1}, "one-shot HSE06 against r²SCAN+rVV10": {"on_each_member's_sign": {"agree": 1, "disagree": 1}, "on_each_pair's_order": {"agree": 1, "disagree": 0}, "mean_difference": -34.8, "mean_absolute_difference_as_percent_of_the_mean_size": 34.5, "mean_absolute_difference_in_changes_between_members_as_percent_of_their_mean_size": 14.7}}}, {"quantity": "the energy of the change from the bare film, against free HF and H2O at 0 K, in eV for each (O replaced by 2 F)", "methods_and_checks": ["Single points, in VASP unless another code is named, on r²SCAN+rVV10 structures that the learned potential PET-MAD searched, at 0 K with static nuclei. One-shot HSE06 is HSE06's energy and levels on r²SCAN+rVV10's orbitals, without self-consistency. It hasn't been checked against measurements. A search with twice the effort, from another seed, found a lower form, by over 0.02 J/m², in 3 of 34 films with an ending or moved ions that keep their phase. The largest gain was 0.09 J/m², or 8% of their mean surface energy. The records give the forms so found, but a film with no such start may have missed as much."], "members": [{"member": "1 × (O replaced by 2 F) on each face", "r²SCAN+rVV10": -3.368, "r²SCAN": -3.289, "PBEsol": -2.981, "LDA": -3.345, "one-shot HSE06": -3.036}, {"member": "2 × (O replaced by 2 F) on each face", "r²SCAN+rVV10": -2.726, "r²SCAN": -2.65, "PBEsol": -2.354, "LDA": -2.67, "one-shot HSE06": -2.406}], "agreement": {"margin": 0.03, "all methods": {"on_each_member's_sign": {"agree": 2, "disagree": 0}, "on_each_pair's_order": {"agree": 1, "disagree": 0}}, "r²SCAN against r²SCAN+rVV10": {"on_each_member's_sign": {"agree": 2, "disagree": 0}, "on_each_pair's_order": {"agree": 1, "disagree": 0}, "mean_difference": 0.0775, "mean_absolute_difference_as_percent_of_the_mean_size": 2.5, "mean_absolute_difference_in_changes_between_members_as_percent_of_their_mean_size": 0.5}, "PBEsol against r²SCAN+rVV10": {"on_each_member's_sign": {"agree": 2, "disagree": 0}, "on_each_pair's_order": {"agree": 1, "disagree": 0}, "mean_difference": 0.379, "mean_absolute_difference_as_percent_of_the_mean_size": 12.5, "mean_absolute_difference_in_changes_between_members_as_percent_of_their_mean_size": 2.3}, "LDA against r²SCAN+rVV10": {"on_each_member's_sign": {"agree": 2, "disagree": 0}, "on_each_pair's_order": {"agree": 1, "disagree": 0}, "mean_difference": 0.0395, "mean_absolute_difference_as_percent_of_the_mean_size": 1.3, "mean_absolute_difference_in_changes_between_members_as_percent_of_their_mean_size": 5.1}, "one-shot HSE06 against r²SCAN+rVV10": {"on_each_member's_sign": {"agree": 2, "disagree": 0}, "on_each_pair's_order": {"agree": 1, "disagree": 0}, "mean_difference": 0.326, "mean_absolute_difference_as_percent_of_the_mean_size": 10.7, "mean_absolute_difference_in_changes_between_members_as_percent_of_their_mean_size": 1.9}}}, {"quantity": "the mean surface energy of its two faces, against free NH3 and H2O at 0 K, in J/m²", "methods_and_checks": ["Single points, in VASP unless another code is named, on r²SCAN+rVV10 structures that the learned potential PET-MAD searched, at 0 K with static nuclei. One-shot HSE06 is HSE06's energy and levels on r²SCAN+rVV10's orbitals, without self-consistency. It hasn't been checked against measurements. A search with twice the effort, from another seed, found a lower form, by over 0.02 J/m², in 3 of 34 films with an ending or moved ions that keep their phase. The largest gain was 0.09 J/m², or 8% of their mean surface energy. The records give the forms so found, but a film with no such start may have missed as much."], "members": [{"member": "2 × (O replaced by NH) on each face", "r²SCAN+rVV10": 3.265, "r²SCAN": 3.053, "PBEsol": 2.792, "LDA": 3.04, "one-shot HSE06": 2.805}, {"member": "1 × (3 O replaced by 2 N) on each face", "r²SCAN+rVV10": 4.889, "r²SCAN": 4.611, "PBEsol": 4.23, "LDA": 4.69, "one-shot HSE06": 4.241}], "agreement": {"margin": 0.02, "all methods": {"on_each_member's_sign": {"agree": 2, "disagree": 0}, "on_each_pair's_order": {"agree": 1, "disagree": 0}}, "r²SCAN against r²SCAN+rVV10": {"on_each_member's_sign": {"agree": 2, "disagree": 0}, "on_each_pair's_order": {"agree": 1, "disagree": 0}, "mean_difference": -0.245, "mean_absolute_difference_as_percent_of_the_mean_size": 6.0, "mean_absolute_difference_in_changes_between_members_as_percent_of_their_mean_size": 4.1}, "PBEsol against r²SCAN+rVV10": {"on_each_member's_sign": {"agree": 2, "disagree": 0}, "on_each_pair's_order": {"agree": 1, "disagree": 0}, "mean_difference": -0.566, "mean_absolute_difference_as_percent_of_the_mean_size": 13.9, "mean_absolute_difference_in_changes_between_members_as_percent_of_their_mean_size": 11.5}, "LDA against r²SCAN+rVV10": {"on_each_member's_sign": {"agree": 2, "disagree": 0}, "on_each_pair's_order": {"agree": 1, "disagree": 0}, "mean_difference": -0.212, "mean_absolute_difference_as_percent_of_the_mean_size": 5.2, "mean_absolute_difference_in_changes_between_members_as_percent_of_their_mean_size": 1.6}, "one-shot HSE06 against r²SCAN+rVV10": {"on_each_member's_sign": {"agree": 2, "disagree": 0}, "on_each_pair's_order": {"agree": 1, "disagree": 0}, "mean_difference": -0.554, "mean_absolute_difference_as_percent_of_the_mean_size": 13.6, "mean_absolute_difference_in_changes_between_members_as_percent_of_their_mean_size": 11.6}}}, {"quantity": "the film's energy over the compound's usual crystal, against free NH3 and H2O at 0 K, in meV per cation", "methods_and_checks": ["Single points, in VASP unless another code is named, on r²SCAN+rVV10 structures that the learned potential PET-MAD searched, at 0 K with static nuclei. One-shot HSE06 is HSE06's energy and levels on r²SCAN+rVV10's orbitals, without self-consistency. It hasn't been checked against measurements. A search with twice the effort, from another seed, found a lower form, by over 0.02 J/m², in 3 of 34 films with an ending or moved ions that keep their phase. The largest gain was 0.09 J/m², or 8% of their mean surface energy. The records give the forms so found, but a film with no such start may have missed as much."], "members": [{"member": "2 × (O replaced by NH) on each face", "r²SCAN+rVV10": 603.6, "r²SCAN": 564.4, "PBEsol": 516.3, "LDA": 562.0, "one-shot HSE06": 518.7}, {"member": "1 × (3 O replaced by 2 N) on each face", "r²SCAN+rVV10": 903.9, "r²SCAN": 852.5, "PBEsol": 782.2, "LDA": 867.2, "one-shot HSE06": 784.1}], "agreement": {"margin": 3.0, "all methods": {"on_each_member's_sign": {"agree": 2, "disagree": 0}, "on_each_pair's_order": {"agree": 1, "disagree": 0}}, "r²SCAN against r²SCAN+rVV10": {"on_each_member's_sign": {"agree": 2, "disagree": 0}, "on_each_pair's_order": {"agree": 1, "disagree": 0}, "mean_difference": -45.3, "mean_absolute_difference_as_percent_of_the_mean_size": 6.0, "mean_absolute_difference_in_changes_between_members_as_percent_of_their_mean_size": 4.1}, "PBEsol against r²SCAN+rVV10": {"on_each_member's_sign": {"agree": 2, "disagree": 0}, "on_each_pair's_order": {"agree": 1, "disagree": 0}, "mean_difference": -104.0, "mean_absolute_difference_as_percent_of_the_mean_size": 13.9, "mean_absolute_difference_in_changes_between_members_as_percent_of_their_mean_size": 11.5}, "LDA against r²SCAN+rVV10": {"on_each_member's_sign": {"agree": 2, "disagree": 0}, "on_each_pair's_order": {"agree": 1, "disagree": 0}, "mean_difference": -39.1, "mean_absolute_difference_as_percent_of_the_mean_size": 5.2, "mean_absolute_difference_in_changes_between_members_as_percent_of_their_mean_size": 1.6}, "one-shot HSE06 against r²SCAN+rVV10": {"on_each_member's_sign": {"agree": 2, "disagree": 0}, "on_each_pair's_order": {"agree": 1, "disagree": 0}, "mean_difference": -102.0, "mean_absolute_difference_as_percent_of_the_mean_size": 13.6, "mean_absolute_difference_in_changes_between_members_as_percent_of_their_mean_size": 11.6}}}]}